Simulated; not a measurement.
{"formula": "Ba3Cr(BO3)3", "space_group": "R-3", "property": "relaxed structure and formation energy", "method": {"name": "r²SCAN+U (U = 1 eV on Cr)", "program": "dft", "known_error": "On oxides and halides with a U in our tests, it missed measured formation enthalpies by 0.03 eV per atom and volumes by 1% on average. Its competing phases and elements may have used any of our builds. Put on one zero, their energies agreed within 0.13 meV per atom in nine of ten, but about one magnetic run in fifty ended in another state."}, "notes": ["A learned potential took the relaxation's first steps, and DFT finished it. No distortion of lower symmetry was looked for, except any that an order of spins or orbitals brings, so the crystal may be unstable against one.", "The hull is built from a list of measured and predicted phases of these elements, in the same method. Most of those were relaxed by a learned potential and then loosely by DFT, which in a few left the potential's cell as it was.", "The energies of the metals with a U, and of O₂, F₂ and Cl₂, each have a shift that is fitted to measured formation enthalpies.", "A label such as Cr1 counts that element's sites, in the structure's order.", "The formation energy is relative to bcc Ba, Cr's fitted energy, α-rhombohedral B and O₂'s fitted energy.", "Our list of phases has no other structure of this formula, so none was compared.", "In our tests on oxides, the gap in r²SCAN with a U missed measured ones by 0.5 eV on average, and was about as often too wide as too narrow.", "r²SCAN+U can choose the wrong magnetic order, or give one to a crystal that really has none."], "caution": "Some of these results are doubtful; see the notes after them.", "structure": {"cell": {"a": 12.611, "c": 9.172}, "sites": [["Ba", "18f", 0.0382, 0.4714, 0.3024], ["Cr", "3a", 0, 0, 0], ["Cr", "3b", 0, 0, 0.5], ["B", "18f", 0.0521, 0.1764, 0.233], ["O", "18f", 0.0141, 0.2564, 0.19], ["O", "18f", 0.0266, 0.8876, 0.137], ["O", "18f", 0.0457, 0.1491, 0.3807]], "relaxed_in": "r²SCAN+U (U = 1 eV on Cr)", "before_relaxation": {"source": "a guess, made by putting other elements into another crystal's structure, and relaxing or resizing it with learned potentials", "space_group": "R-3", "cell": {"a": 12.61, "c": 9.189}, "sites": [["Ba", "18f", 0.0379, 0.4714, 0.3015], ["Cr", "3a", 0, 0, 0], ["Cr", "3b", 0, 0, 0.5], ["B", "18f", 0.0502, 0.1756, 0.2331], ["O", "18f", 0.0101, 0.2542, 0.1903], ["O", "18f", 0.0279, 0.8892, 0.137], ["O", "18f", 0.0463, 0.1498, 0.3811]]}}, "values": {"formation_energy_eV_per_atom": -2.969, "energy_above_hull_meV_per_atom": 0, "band_gap_eV": 3.25, "gap_is_direct": true, "least_direct_gap_eV": 3.25, "density_g_per_cm3": 5.05, "volume_Å3_per_atom": 13.16, "magnetic_order": "ferromagnetic", "kind_of_order_is_decided_in_this_method": false, "net_moment_μB_per_formula_unit": 3.0, "dimensions_of_bonding": 3, "is_polar": false, "nearest_neighbours_Å": {"B–O": 1.37, "Cr–O": 2.0, "Ba–O": 2.71}, "neighbours": {"Ba": "9 O at 2.71 to 2.92 Å [1 more O at 3.62 Å]", "Cr1": "6 O at 2.04 Å [CrO₆ octahedron, angles 86 to 94°]", "Cr2": "6 O at 2.00 Å [CrO₆ octahedron]", "B": "3 O (1 at 1.37 and 2 at 1.39 Å)", "O1": "1 B at 1.37 Å and 4 Ba at 2.71 to 2.87 Å", "O2": "1 B at 1.39 Å, 1 Cr at 2.04 Å (B–O–Cr 115°) and 2 Ba at 2.72 and 2.92 Å", "O3": "1 B at 1.39 Å, 1 Cr at 2.00 Å (B–O–Cr 136°) and 3 Ba (1 at 2.79, 1 at 2.84 and 1 at 2.90 Å)"}, "shortest_distances_of_other_pairs_Å": {"Ba–B": 3.02, "Ba–Cr": 3.51, "Ba–Ba": 3.91}, "lowest_mixture_of_other_formulas": [{"formula": "Ba3(BO3)2", "space_group": "C2/c", "share_of_atoms": 0.516, "formation_energy_eV_per_atom": -3.107, "structure_is_from": "our own calculations"}, {"formula": "BaB2O4", "space_group": "P2_1/c", "share_of_atoms": 0.328, "formation_energy_eV_per_atom": -2.987, "structure_is_from": "our own calculations"}, {"formula": "Cr2O3", "space_group": "R-3c", "share_of_atoms": 0.156, "formation_energy_eV_per_atom": -2.375, "structure_is_from": "the Materials Project"}], "energy_above_that_mixture_meV_per_atom": -16}, "notes_on_the_results": {"notes": ["Through its 9 O, Ba shares faces with 2 Ba and 1 Cr, edges with 5 Ba and 3 B, and corners with 4 Ba, 2 Cr and 3 B. Through its 6 O, Cr1 shares corners with 12 Ba and 6 B. Through its 6 O, Cr2 shares faces with 6 Ba, and corners with 6 B. Through its 3 O, B shares edges with 3 Ba, and corners with 3 Ba and 2 Cr.", "The BaB₂O₄ in the mixture lies 8 meV per atom below a measured form, which is in space group R3c (COD 2015570).", "The relaxed crystal is itself among the listed phases, one built by analogy with a form of Ba₃InB₃O₉.", "The magnetic order is undecided, since the lowest states are too close to rank with confidence.", "Occupations of the d shells' natural orbitals, out of 1 for each spin, with U = 1 eV on Cr: Cr1, majority 0.98 × 3, 0.29 × 2 and minority 0.22 × 2, 0.08, 0.07 × 2; Cr2, majority 0.98 × 3, 0.29 × 2 and minority 0.23 × 2, 0.09 × 2, 0.07.", "The band gap is direct, at Γ. Both edges of the gap belong to the majority spin. The conduction bands are as low at the zone-boundary point k = (0.5, 0.5, 0), to within 0.01 eV. Here k is in the reciprocal axes of the conventional cell."]}, "run_times": {"relaxation_and_ground_state": ["The learned potential PET-OMat, first guess at the structure, which DFT may not use (32 atoms): 16 s on 4 vCPUs (AMD EPYC).", "r²SCAN+U single point, 11 runs (spin-polarised): from 7 s (32 atoms, 3×3×3 k-mesh, light settings) to 80 s (64 atoms, 64 k-points) on 16 vCPUs (AMD EPYC), summing to 4.3 min.", "r²SCAN+U relaxation (32 atoms, 3×3×3 k-mesh, spin-polarised, 6 steps): 12 s on 16 vCPUs (AMD EPYC).", "r²SCAN+U single point (32 atoms, 3×3×3 k-mesh, light settings): 21 s on 4 vCPUs (AMD EPYC).", "r²SCAN+U single point with band energies, 2 runs (32 atoms, 128 k-points, spin-polarised): 38 s (bands at 32 k-points) and 58 s (bands at 50 k-points) on 16 vCPUs (AMD EPYC).", "Together these used 1.7 vCPU-hours."]}}